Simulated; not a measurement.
{"formula": "Na8Sb2Se", "space_group": "Immm", "property": "orbital make-up of the electronic states", "method": {"name": "r²SCAN+rVV10, with Löwdin's projections of the states", "program": "our DFT code", "known_error": "In our tests on 61 crystals, our DFT code and VASP agreed within 0.05 eV on a centre and 1 point on a share nine times in ten, but another choice of orbitals often changes a share by 10 to 60% of itself, and typically moves a centre by 0.1 eV, or by 0.3 for an early metal's d and 0.7 for a metal's p."}, "notes": ["Our DFT code projects the states on free atoms' orbitals, made orthogonal by Löwdin's method, and our own script averages over energy, so counts and shares are approximate.", "A shell's centre is the mean energy of the middle 80% of its filled states, over all its element's atoms, and its marks are the means around their 10% and 90% points. Its count includes its share of the bonds, so a formally empty shell has one too.", "Energies are from the valence-band top, and states are counted down to −17 eV. A shell may have gaps between its marks, so its centre is a mean and needn't be a level. Weight in a distant band can pull a mark far out, and the centre too.", "The shares of the highest filled and the lowest empty state are means over any states that are degenerate with them. Those within 0.3 eV can differ, since a flatter band nearby can outweigh that state.", "These states are calculated without spin–orbit coupling, which would split Sb 5p and Se 4p.", "The remaining notes are on the crystal's structure and ground state.", "Without spin–orbit coupling, a narrow gap in r²SCAN+rVV10 of a compound of Sb, Te, Hg or Tl can be too wide as well as too narrow."], "caution": "Some of these results are doubtful; see the notes after them.", "structure": {"cell": {"a": 5.249, "b": 6.93, "c": 15.88}, "sites": [["Na", "4g", 0, 0.2607, 0], ["Na", "4i", 0, 0, 0.1982], ["Na", "8l", 0, 0.2434, 0.3582], ["Sb", "4j", 0.5, 0, 0.3251], ["Se", "2b", 0, 0.5, 0.5]], "relaxed_in": "r²SCAN+rVV10", "starting_structure": "a calculated one from the Alexandria database"}, "values": {"filled_shells": {"Sb 5s": {"electrons_per_atom": 1.7, "centre_eV": -7.94, "lower_mark_eV": -8.2, "upper_mark_eV": -7.1}, "Sb 5p": {"electrons_per_atom": 4.8, "centre_eV": -0.99, "lower_mark_eV": -2.0, "upper_mark_eV": -0.3}, "Se 4p": {"electrons_per_atom": 5.3, "centre_eV": -2.52, "lower_mark_eV": -2.9, "upper_mark_eV": -1.4}}, "shares_within_0.3_eV_of_the_valence_band_top_percent": {"Sb 5p": 92, "Se 4p": 2, "the rest": 6}, "shares_within_0.3_eV_of_the_conduction_band_bottom_percent": {"Sb 5s": 20, "Sb 5p": 10, "Se 4p": 2, "the rest": 68}, "shares_of_the_highest_filled_state_percent": {"Sb 5p": 98, "the rest": 2}, "shares_of_the_lowest_empty_state_percent": {"Sb 5s": 24, "Sb 5p": 1, "the rest": 75}}, "ground_state": {"method": "r²SCAN+rVV10", "program": "our DFT code", "energy_above_hull_meV_per_atom": 29, "magnetic_order": "none"}, "notes_on_the_results": {"notes": ["The rest of the states lies in shells that aren't named, such as most elements' outer s, or in no orbital, as between the atoms. At the conduction-band bottom it is so large that the named shells are a poor description. Most metals' empty p shells aren't projected on, so their neighbours' counts and shares take in part of that weight."]}, "run_times": {"this_property": ["Our DFT code, r²SCAN+rVV10 single point with density of states (11 atoms, 6×6×6 k-mesh, 11×11×11 k-mesh for the density of states): 25 s on 16 vCPUs (Intel Xeon)."]}}